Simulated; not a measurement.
{"formula": "La3Fe4Ga4", "space_group": "I-43m", "property": "relaxed structure and formation energy", "method": {"name": "r²SCAN", "program": "dft", "known_error": "On magnetic metals in our tests, it missed measured formation enthalpies by 0.08 eV per atom and volumes by 2% on average. Its competing phases and elements may have used any of our builds. Put on one zero, their energies agreed within 0.13 meV per atom in nine of ten, but about one magnetic run in fifty ended in another state."}, "notes": ["A learned potential took the relaxation's first steps, and DFT finished it. No distortion of lower symmetry was looked for, except any that an order of spins or orbitals brings, so the crystal may be unstable against one.", "The hull is built from a list of measured and predicted phases of these elements, in the same method. Most of those were relaxed by a learned potential and then loosely by DFT, which in a few left the potential's cell as it was.", "In our tests the cohesive energies of 22 transition metals missed by 0.4 eV per atom on average, and a compound carries its elements' errors in proportion.", "The states at the Fermi level are averaged over about 0.1 eV.", "The formation energy is relative to double hcp La, ferromagnetic bcc Fe and α-Ga.", "Our list of phases has no other structure of this formula, so none was compared.", "r²SCAN puts the magnetic metals Cr, Fe and Co too low in energy beside many of their compounds, so one that has been made can seem unstable, most of all where that element is among its competing phases. In our tests, the formation energies of CoSb, Co₂P, Zr₂Co, HfCo₂, FeGe, FeSi and Cr₃Si lay about 0.1 to 0.2 eV per atom above measured ones, but those of Pt's alloys with Cr or Fe (CrPt₃, FePt, FePt₃ and Fe₃Pt) lay about as far below.", "A non-collinear magnetic order, of which none was calculated, may be lower.", "r²SCAN can give a metal moments that are too large, or that the real one lacks, and can choose the wrong order."], "caution": "Some of these results are doubtful; see the notes after them.", "structure": {"cell": {"a": 7.679}, "sites": [["La", "6b", 0, 0.5, 0.5], ["Fe", "8c", 0.1145, 0.1145, 0.1145], ["Ga", "8c", 0.3003, 0.3003, 0.3003]], "relaxed_in": "r²SCAN", "before_relaxation": {"source": "a calculated one from the Alexandria database", "space_group": "I-43m", "cell": {"a": 7.587}, "sites": [["La", "6b", 0, 0.5, 0.5], ["Fe", "8c", 0.1112, 0.1112, 0.1112], ["Ga", "8c", 0.2971, 0.2971, 0.2971]]}}, "values": {"formation_energy_eV_per_atom": -0.315, "energy_above_hull_meV_per_atom": 159, "cohesive_energy_eV_per_atom": 4.12, "band_gap_eV": 0.0, "states_at_fermi_level_per_eV_per_atom": 0.47, "unenhanced_sommerfeld_coefficient_mJ_per_K2_per_mol_of_atoms": 1.11, "density_g_per_cm3": 6.74, "volume_Å3_per_atom": 20.58, "magnetic_order": "antiferromagnetic", "kind_of_order_is_decided_in_this_method": true, "net_moment_μB_per_formula_unit": 0.0, "dimensions_of_bonding": 3, "is_polar": false, "nearest_neighbours_Å": {"Fe–Ga": 2.47, "La–Ga": 3.17}, "neighbours": {"La": "8 Ga (4 at 3.17 and 4 at 3.60 Å), 4 Fe at 3.21 Å and 4 La at 3.84 Å", "Fe": "4 Ga (1 at 2.47 and 3 at 2.58 Å), 3 Fe at 2.49 Å and 3 La at 3.21 Å", "Ga": "4 Fe (1 at 2.47 and 3 at 2.58 Å) and 6 La (3 at 3.17 and 3 at 3.60 Å)"}, "shortest_distances_of_other_pairs_Å": {"Ga–Ga": 3.99}, "lowest_mixture_of_other_formulas": [{"formula": "La2Ga3", "space_group": "Cmcm", "share_of_atoms": 0.455, "formation_energy_eV_per_atom": -0.768, "structure_is_from": "Alexandria"}, {"formula": "Fe", "share_of_atoms": 0.364}, {"formula": "LaGa", "space_group": "Cmcm", "share_of_atoms": 0.182, "formation_energy_eV_per_atom": -0.69, "structure_is_from": "the Materials Project"}], "energy_above_that_mixture_meV_per_atom": 159}, "notes_on_the_results": {"notes": ["In its magnetic order, a distortion strains the crystal by up to 0.8% and shifts atoms by up to 0.09 Å, which is averaged out in the structure that is given."]}, "run_times": {"relaxation_and_ground_state": ["The learned potential PET-OMat, first guess at the structure, which DFT may not use (11 atoms): 9 s on 4 vCPUs (AMD EPYC).", "r²SCAN single point, 5 runs (11 atoms): from 12 s (6×6×6 k-mesh, light settings) to 45 s (8×8×8 k-mesh, spin-polarised) on 4 vCPUs (AMD EPYC), summing to 2.1 min.", "r²SCAN single point, 7 runs (spin-polarised): from 11 s (22 atoms, 108 k-points, light settings) to 61 s (22 atoms, 240 k-points) on 16 vCPUs, summing to 2.9 min.", "r²SCAN relaxation, 4 runs (spin-polarised): from 14 s (11 atoms, 6×6×6 k-mesh, 5 steps) to 2.2 min (22 atoms, 96 k-points, 9 steps) on 16 vCPUs (AMD EPYC), summing to 5.3 min.", "r²SCAN relaxation (11 atoms, 6×6×6 k-mesh, spin-polarised, 8 steps): 3.5 min on 16 vCPUs (AMD EPYC).", "r²SCAN single point with band energies (22 atoms, 240 k-points, bands at 109 k-points, spin-polarised): 3.2 min on 16 vCPUs (AMD EPYC).", "Together these used 4.1 vCPU-hours."]}}